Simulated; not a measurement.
{"formula": "Sr2P7Br", "space_group": "P2_13", "property": "lattice thermal conductivity", "of": {"temperature_K": 600}, "method": {"name": "the phonons' Boltzmann equation with three-phonon, four-phonon and isotope scattering, and wave-like tunnelling between branches, on forces from r²SCAN", "program": "The DFT code, phono3py 4.13 and FourPhonon 1.3, with our own scripts for the force constants", "known_error": "In our tests near 300 K, some in PBEsol, crystals that were too anharmonic for this method or had imaginary modes came out at 0.3 to 4 times the measured value."}, "notes": ["The crystal is taken as perfectly ordered, and any mixing of its elements on one kind of site, as in a solid solution, would usually lower the conductivity, and greatly if their masses differ widely.", "An element's sites are numbered in the order in which the structure lists them.", "Wavevectors q are in the reciprocal axes of the conventional cell.", "The remaining notes are on the crystal's structure and ground state.", "The gap in r²SCAN is typically 20 to 30% too narrow, by our tests."], "caution": "Some of these results are doubtful; see the notes after them.", "structure": {"cell": {"a": 9.892}, "sites": [["Sr", "4a", 0.087, 0.087, 0.087], ["Sr", "4a", 0.3516, 0.3516, 0.3516], ["P", "4a", 0.5356, 0.5356, 0.5356], ["P", "12b", 0.0572, 0.3819, 0.2175], ["P", "12b", 0.1119, 0.77, 0.2021], ["Br", "4a", 0.9039, 0.9039, 0.9039]], "relaxed_in": "r²SCAN", "starting_structure": "a calculated one from the Materials Project"}, "values": {"conductivity_W_per_m_K": null}, "ground_state": {"method": "r²SCAN", "program": "dft", "energy_above_hull_meV_per_atom": 0, "magnetic_order": "none"}, "notes_on_the_results": {"notes": ["The conductivity isn't settled, since at 600 K the calculated widths of its phonons are on average 26.5% of their frequencies, counting none as over 100%, and we trust this perturbation theory only up to 8%. The fitted force constants give no imaginary phonon.", "The solution itself came to 0.30 W/(m K), as a mean over directions. That and the figures below may be far off, and count as no values. In our tests, crystals that were too anharmonic mostly came out at 0.4 to 0.9 times their measured conductivities, but CuI at 4 times. The force constants were fitted to the forces in 36 randomly displaced supercells, with Born charges found by perturbation theory with r²SCAN.", "The heat capacity is 1.65 MJ/(m³ K). In displacements as large as classical thermal motion's, the cubic forces are 24% of the harmonic ones. The strongest bonds set that figure, which says little of a loosely held atom. Over all the modes, most of which carry little heat, the phonons' widths are on average 26.5% of their frequencies. Four-phonon collisions make 28% of the scattering of those that carry the heat.", "Half of the heat is carried by phonons below 102 cm⁻¹, and nine tenths below 284, in a spectrum that reaches 466 and whose widest gap runs from 339 to 424. Half is carried by free paths of over 0.23 nm, in modes that hold 7.3% of the heat capacity. Half is carried by phonons that are faster than 0.55 km/s, and half by those that live longer than 0.44 ps. These medians follow whichever modes still carry the heat, so more scattering can raise them.", "By frequency, 46% of the heat is carried below 100 cm⁻¹, and from there, in steps of 50 cm⁻¹, the shares are 34, 8, 1 and 9%, with 3% above 300. By branch, counted from the lowest at each wavevector, the first 6 carry 1, 1, 1, 1, 0 and 0%, and the other 114 together 95%.", "These are the 8 modes with the largest shares of the heat on this mesh of 125 wavevectors, each with its number of equivalent wavevectors, its frequency, speed and lifetime, and their joint share: branch 29 at q = (2/5, 2/5, 1/5), ×24, 97 cm⁻¹, 1.2 km/s, 0.46 ps, 4.5%; branch 30 at q = (2/5, 1/5, 1/5), ×24, 98 cm⁻¹, 1.1 km/s, 0.54 ps, 3.9%; branch 28 at q = (2/5, 2/5, 1/5), ×24, 90 cm⁻¹, 1.0 km/s, 0.45 ps, 2.9%; branch 28 at q = (2/5, 2/5, 2/5), ×8, 86 cm⁻¹, 1.5 km/s, 0.50 ps, 2.3%; branch 31 at q = (2/5, 2/5, 0), ×12, 100 cm⁻¹, 0.94 km/s, 0.75 ps, 2.2%; branch 26 at q = (2/5, 1/5, 0), ×12, 83 cm⁻¹, 1.3 km/s, 0.32 ps, 1.8%; branch 26 at q = (2/5, 0, 1/5), ×12, 83 cm⁻¹, 1.2 km/s, 0.34 ps, 1.8%; branch 29 at q = (2/5, 2/5, 0), ×12, 94 cm⁻¹, 0.98 km/s, 0.46 ps, 1.5%. The modes nearest Γ also stand for the longer waves that the mesh misses, so their shares, and those of the lowest frequencies, depend on the mesh. The four-phonon rates are sampled at random, so the lifetime and share of a mode that is scattered mostly that way can be far off.", "It would be 3% higher without four-phonon scattering, the same with one isotope of each element, and the same by relaxation times, which treat every collision as resisting the flow. Tunnelling between modes gives 95% of it, or 0.29 W/(m K), which is left out of the shares of the heat above. In grains of 100 nm, whose walls scatter every phonon, it is 0.30 W/(m K), or 100% as much. That includes 0.29 W/(m K) of tunnelling, which was calculated again with the walls' scattering added to the modes' widths. Of the heat in those grains, tunnelling aside, half is carried below 102 cm⁻¹ and nine tenths below 284, and the lowest three branches carry 3%. Tunnelling isn't calculated again for the mean values without four-phonon scattering and with one isotope of each element, but is held at 0.29 W/(m K).", "By the fitted force constants, the lowest optical mode at Γ is 19 cm⁻¹, with 55% of its kinetic energy on Sr (54% on Sr2) and 38% on Br; and the lowest mode of the waves that double the cell, at R, is 14 cm⁻¹, with 55% of its kinetic energy on Sr (51% on Sr2), 30% on Br and 15% on P. Under 40 cm⁻¹ the fit can be off by tens of cm⁻¹, and can hide a weak instability. A mode can be low because its atoms are heavy, so these shares needn't show which atom is held most loosely.", "At 600 K its phonons are strongly damped. Heat then also shifts their frequencies, which is left out, and can change the value by a third or more.", "A separate calculation of its harmonic spectrum, by frozen waves, found no imaginary mode at its own wavevectors."]}, "run_times": {"this_property": ["Drawing of randomly displaced supercells: 2 s on 4 vCPUs (AMD EPYC).", "r²SCAN single point, 40 runs: from 9 s (120 atoms, 1 k-point) to 42 s (200 atoms, 2 k-points) on 16 vCPUs (AMD EPYC), summing to 15 min.", "r²SCAN DFPT permittivity and Born charges with their ground state (40 atoms, 3×3×3 k-mesh, further k-points of its own for the field's response): 36 s on 16 vCPUs (AMD EPYC).", "phono3py and FourPhonon, phonon Boltzmann transport with three-phonon scattering and randomly sampled four-phonon processes, after a fit of force constants to given forces (40 atoms, 125 three-phonon q-points): 3.1 min on 16 vCPUs (AMD EPYC).", "Together these used 4.9 vCPU-hours."]}}